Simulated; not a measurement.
{"formula": "Sr8In", "space_group": "I4/mmm", "property": "plasma frequency and Fermi velocity", "method": {"name": "r²SCAN", "program": "The DFT code and BoltzTraP2 26.3.1", "known_error": "In our tests on 28 metals, its plasma frequencies missed the measured ones by 13% in the median and were mostly too high, most of all in the magnets Fe and FeSn, at 1.7 and 2.6 times the measured."}, "notes": ["BoltzTraP2 interpolated the bands from 134 irreducible k-points. The sums over the Fermi surface are at 300 K, without spin–orbit coupling. The plasma frequency is Drude's, unscreened. All electrons are taken to have one mean free path λ, which isn't calculated. Correlations that make electrons heavier are left out."], "caution": "The crystal's structure or ground state is in some doubt; see the notes after the results.", "values": {"plasma_frequency_eV": 2.31, "rms_fermi_velocity_1e5_m_per_s": 3.57, "resistivity_times_mean_free_path_1e-16_ohm_m2": 35.5, "lowest_plasma_frequency_eV": 2.3, "highest_plasma_frequency_eV": 2.33, "resistivity_times_mean_free_path_along_best_axis_1e-16_ohm_m2": 33.5, "resistivity_times_mean_free_path_along_worst_axis_1e-16_ohm_m2": 36.5}, "structure": {"cell": {"a": 12.331, "c": 5.757}, "sites": [["Sr", "8h", 0.3465, 0.3465, 0], ["Sr", "8i", 0.3205, 0, 0], ["In", "2a", 0, 0, 0]], "relaxed_in": "r²SCAN", "starting_structure": "a calculated one from the Alexandria database"}, "ground_state": {"method": "r²SCAN", "program": "dft", "energy_above_hull_meV_per_atom": 84, "magnetic_order": "none"}, "notes_on_the_results": {"notes": ["The plasma frequency is 2.30 eV in the ab plane and 2.33 along c, with a root mean square of 2.31. On their own k-mesh, these sums have 0.78 states per eV and atom at the Fermi level.", "The resistivity times λ is 36.5 × 10⁻¹⁶ Ω m² in the ab plane and 33.5 along c, with a harmonic mean of 35.5.", "The remaining notes are on the crystal's structure and ground state.", "Started from a learned potential's guess instead, DFT relaxes the crystal into another form, with space group I4/mmm and 50.03 Å³ per atom, which is 21 meV per atom lower, and which the energy above the hull doesn't count."]}, "run_times": {"this_property": ["r²SCAN single point with band energies (9 atoms, 160 k-points, bands at 26 k-points): 19 s on 4 vCPUs (AMD EPYC).", "r²SCAN single point with band energies, 4 runs (9 atoms, 160 k-points): from 8 s (bands at 78 k-points) to 23 s (bands at 320 k-points) on 16 vCPUs (AMD EPYC), summing to 58 s.", "BoltzTraP2, band interpolation and Boltzmann transport, 3 runs (9 atoms, 8 bands): from 2 s (26 irreducible k-points) to 3 s (134 irreducible k-points) on 4 vCPUs (AMD EPYC), summing to 7 s.", "Together these used 17 vCPU-minutes."]}}